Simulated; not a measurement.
{"formula": "Bi3O3(AsO4)", "space_group": "R3m", "property": "piezoelectric response", "method": {"name": "r²SCAN, from the Berry phases and stresses of strained cells, the Born charges and the vibrations at Γ, at 0 K", "program": "dft", "known_error": "In our tests of r²SCAN on three crystals like wurtzite, d₃₃ was 2 to 20% from the measured one, and a soft crystal's coefficients, or those whose electrons' and atoms' parts largely cancel, can be much further off."}, "notes": ["The coefficients are the independent ones of one domain, in Voigt's notation, with x along a and y in the plane of a and b. e is for a held strain, and d for a free crystal. Both change sign in the inverted crystal.", "The values leave out spin–orbit coupling.", "The remaining notes are on the crystal's structure and ground state.", "With spin–orbit coupling a gap in r²SCAN is usually too narrow, so it needn't be nearer the real one than the gap without."], "values": {"largest_longitudinal_e_C_per_m2": null, "largest_longitudinal_d_pC_per_N": null, "largest_shear_d_pC_per_N": null, "size_of_hydrostatic_d_pC_per_N": null, "largest_longitudinal_g_mV_m_per_N": null, "largest_thickness_coupling_k2_percent": null, "largest_shear_thickness_coupling_k2_percent": null, "largest_clamped_film_e31f_C_per_m2": null, "largest_harvesting_figure_GPa": null, "e_C_per_m2": null, "d_pC_per_N": null}, "structure": {"cell": {"a": 7.977, "c": 9.29}, "sites": [["Bi", "9b", 0.1563, 0.8437, 0], ["As", "3a", 0, 0, 0.6456], ["O", "3a", 0, 0, 0.8309], ["O", "9b", 0.2083, 0.7917, 0.7457], ["O", "9b", 0.2177, 0.7823, 0.2473]], "relaxed_in": "r²SCAN", "starting_structure": "a calculated one, made by putting other elements into a structure from the Materials Project or the Crystallography Open Database and relaxing it with the learned potential PET-OMat"}, "ground_state": {"method": "r²SCAN", "program": "dft", "energy_above_hull_meV_per_atom": 57, "magnetic_order": "none"}, "notes_on_the_results": {"notes": ["No reliable coefficients were found. With the atoms free, the lowest eigenvalue of the elastic constants, which counts a shear's constant twice, is −88.0 GPa, and still −75.4 GPa with the vibrations and strains stiffened by their likely error, so in this method the structure is mechanically unstable. The lowest eigenvalue belongs to a strain in the proportions ε₁ = 0.2, ε₂ = −0.2, ε₄ = 1, with x along a and y in the plane of a and b. What the strained cells gave in r²SCAN follows. Those numbers are for a cell that is held in this shape, and don't count as results. Elastic constants, with the atoms free and no field: C₁₁ = 60.7, C₁₂ = 31.4, C₁₃ = 44.8, C₃₃ = 195, C₄₄ = −37.7 and C₁₄ = −19.2 GPa. Piezoelectric stress coefficients, with x along a and y in the plane of a and b: e₁₅ = 2.81, e₂₂ = −0.01, e₃₁ = 1.24 and e₃₃ = 2.42 C/m².", "The remaining notes are on the crystal's structure and ground state.", "Without spin–orbit coupling, a wide gap in r²SCAN of an oxide of Bi is typically within about 10% of the measured edge of absorption."]}, "run_times": {"this_property": ["r²SCAN DFPT Γ-point phonons, permittivity and Born charges with their ground state (11 atoms, 108 k-points, further k-points of its own for the field's response): 2.3 min on 4 vCPUs (Intel Xeon Platinum 8488C).", "r²SCAN single point with Berry-phase polarisation, 5 runs (11 atoms, 5×5×5 k-mesh): 10 to 15 s each on 4 vCPUs (AMD EPYC), summing to 67 s.", "Together these used 14 vCPU-minutes."]}}